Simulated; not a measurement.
{"formula": "Hf(SeO3)2", "space_group": "P2_1/c", "property": "Seebeck coefficient against doping and temperature", "of": {"carriers": "holes"}, "method": {"name": "Boltzmann equation at a constant relaxation time, on r²SCAN's bands with spin–orbit coupling", "program": "The DFT code and BoltzTraP2 26.3.1", "known_error": "In our only tests with gaps over 1 eV in r²SCAN, on three oxides and TiCoSb, whose gaps reach 2.2 eV, it fell short of all 14 measured coefficients, typically by a third. Our checks add no k-points between the lines that a note describes, so a value can occasionally be off by several times what they show, above all where many bands cross near an edge, as in a supercell."}, "notes": ["Each mass is that of one parabolic band with as many holes and the same conductivity or Seebeck coefficient.", "The values without an axis are for grains of all orientations side by side. In so low a symmetry the axes are the conductivity's principal ones, which are found anew at each doping and temperature.", "While one sign of carrier conducts, the coefficient depends on how the relaxation time changes with energy, and not on its length. The second set of values has scattering in proportion to the density of states, which in doped crystals missed measurements by more, nearly always falling short, and sometimes had the wrong sign.", "Doping only moves the Fermi level in the static crystal's bands, which is crude at 10²¹ per cm³. Phonon drag and polarons are left out, and whether the crystal can be so doped or so heated isn't calculated.", "The remaining notes are on the crystal's structure and ground state.", "The gap in r²SCAN is typically 20 to 30% too narrow, by our tests."], "caution": "Some of these results are doubtful; see the notes after them.", "structure": {"cell": {"a": 4.967, "b": 8.664, "c": 7.013, "beta": 110.53}, "sites": [["Hf", "2a", 0, 0, 0], ["Se", "4e", 0.351, 0.1337, 0.6651], ["O", "4e", 0.106, 0.0431, 0.7436], ["O", "4e", 0.241, 0.1802, 0.16], ["O", "4e", 0.3576, 0.6428, 0.6167]], "relaxed_in": "r²SCAN", "starting_structure": "a guess, made by putting other elements into another crystal's structure, and relaxing or resizing it with learned potentials"}, "values": {"net_doping_per_cm3": [1e+18, 1e+19, 1e+20, 1e+21], "seebeck_coefficient_microvolt_per_K": {"300 K": [689, 491, 302, 150], "600 K": [804, 606, 408, 219], "900 K": [842, 643, 445, 248]}, "seebeck_coefficient_with_scattering_by_density_of_states_microvolt_per_K": {"300 K": [578, 380, 191, 58], "600 K": [715, 517, 322, 151], "900 K": [788, 589, 392, 206]}, "seebeck_coefficient_by_axis_microvolt_per_K": {"best conducting": {"300 K": [692, 494, 304, 150], "600 K": [805, 607, 409, 220], "900 K": [840, 641, 443, 246]}, "second": {"300 K": [667, 469, 280, 128], "600 K": [775, 577, 380, 191], "900 K": [822, 623, 425, 230]}, "third": {"300 K": [732, 535, 349, 203], "600 K": [849, 651, 453, 259], "900 K": [880, 682, 483, 285]}}, "conductivity_over_relaxation_time_1e18_per_ohm_m_s": {"300 K": [0.011, 0.11, 1.0, 8.5], "600 K": [0.0075, 0.075, 0.75, 6.9], "900 K": [0.0061, 0.061, 0.61, 5.8]}, "conductivity_over_relaxation_time_by_axis_1e18_per_ohm_m_s": {"best conducting": {"300 K": [0.022, 0.22, 2.2, 18], "600 K": [0.016, 0.16, 1.6, 15], "900 K": [0.013, 0.13, 1.3, 12]}, "second": {"300 K": [0.0073, 0.072, 0.69, 5.1], "600 K": [0.0042, 0.042, 0.41, 3.6], "900 K": [0.003, 0.03, 0.3, 2.7]}, "third": {"300 K": [0.0022, 0.022, 0.21, 2.2], "600 K": [0.0023, 0.023, 0.23, 2.3], "900 K": [0.0023, 0.023, 0.23, 2.3]}}, "fermi_level_below_the_valence_band_top_eV": {"300 K": [-0.13, -0.07, -0.01, 0.07], "600 K": [-0.35, -0.23, -0.11, 0.02], "900 K": [-0.58, -0.4, -0.22, -0.04]}, "conductivity_mass_in_electron_masses": {"300 K": [2.7, 2.7, 2.8, 3.3], "600 K": [3.7, 3.7, 3.8, 4.1], "900 K": [4.6, 4.6, 4.6, 4.8]}, "seebeck_mass_in_electron_masses": {"300 K": [4.5, 4.6, 4.8, 6.1], "600 K": [5.5, 5.5, 5.6, 5.7], "900 K": [4.9, 4.9, 4.9, 4.8]}, "highest_power_factor_over_relaxation_time_1e10_W_per_m_K2_s": {"300 K": 19, "600 K": 33, "900 K": 36}, "doping_at_that_power_factor_per_cm3": {"300 K": 1e+21, "600 K": 1e+21, "900 K": 1e+21}, "seebeck_coefficient_at_that_power_factor_microvolt_per_K": {"300 K": 150, "600 K": 219, "900 K": 248}, "gap_of_these_bands_eV": 4.64}, "ground_state": {"method": "r²SCAN", "program": "dft", "energy_above_hull_meV_per_atom": 0, "magnetic_order": "none"}, "notes_on_the_results": {"notes": ["The bands have a gap of 4.64 eV, against a gap of 4.66 eV without spin–orbit coupling.", "Within 0.3 eV of their top, the valence bands have maxima at Γ (one valley), at the zone-boundary point k = (0, 0, 0.5) (one valley, 0.11 eV lower), at a point near k = (0.1, 0.5, 0.29) (2 valleys, 0.12 eV lower) and at the zone-boundary point k = (0, 0.5, 0.5) (one valley, 0.23 eV lower). Here k is in the reciprocal axes of the conventional cell. Valleys with a barrier of under 15 meV between them count as one. Where two bands cross, the interpolation can make the crossing look like a valley.", "The sums count the calculated bands' states within 1.2 eV of the band edges, with BoltzTraP2's limit on the Fermi function's argument (fd._FD_XMAX) set to 60. For the second set, our script finds the mean squared velocity at each energy in bins of 0.005 meV, on up to eight randomly shifted k-meshes.", "BoltzTraP2 interpolated the bands from 703 k-points that symmetry leaves distinct, and misses further points near the edges by about 1 meV. The crystal's lattice planes lie up to 8.7 Å apart, so each k-point near a band edge was put on a line of 12 across the zone, at right angles to those planes. As a check, the sums were repeated with lines of half as many, and with a Fourier series that is smoother from one line to the next, each time with other random shifts. That changes the given tables of Seebeck coefficients and conductivities by 3% or less, with a coefficient's size taken as at least 86 μV/K and at most 500.", "The highest power factor is sought among the dopings of 10¹⁷ to 10²¹ per cm³ that give the coefficient the carriers' own sign, and leave the Fermi level within 0.5 eV of the gap. At 300, 600 and 900 K it is still rising at one of those limits."]}, "run_times": {"this_property": ["r²SCAN+SOC single point with band energies, 4 runs (18 atoms, 40 k-points): from 17 s (bands at 22 k-points) to 51 s (bands at 52 k-points) on 16 vCPUs, summing to 2.5 min.", "r²SCAN+SOC single point with band energies, 3 runs (18 atoms, 40 k-points, bands at 143 k-points): 2.2 to 2.5 min each on 16 vCPUs (Intel Xeon), summing to 7.0 min.", "BoltzTraP2, band interpolation and Boltzmann transport, 3 runs (18 atoms, 19 bands): from 31 s to 41 s (both of those: 703 irreducible k-points) on 4 vCPUs (AMD EPYC), summing to 1.8 min.", "BoltzTraP2, band interpolation and search for valleys (18 atoms, 19 bands, 280 irreducible k-points): 3 s on 4 vCPUs (AMD EPYC).", "Together these used 2.7 vCPU-hours."]}}